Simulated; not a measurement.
{"formula": "Ag5Zn6", "space_group": "Immm", "property": "electric field gradients and quadrupole couplings", "method": {"name": "r²SCAN", "program": "dft", "known_error": "In our tests on 74 crystals, 83 quadrupole couplings of various elements lay typically 10% from the measured ones, and within 25% four times in five, though small ones can be far off."}, "notes": ["The gradients are for atoms at rest. Vzz is the tensor's principal value of largest size. A coupling is the size of eQVzz/h, for the isotope's tabulated quadrupole moment Q (Stone, IAEA, INDC(NDS)-0833, 2021). A site's number counts its element's sites in the structure's order."], "caution": "Some of these results are doubtful; see the notes after them.", "values": {"sites": {"Ag1": {"Vzz_1e21_V_per_m2": -2.79, "asymmetry": 0.27}, "Ag2": {"Vzz_1e21_V_per_m2": 4.01, "asymmetry": 0.75}, "Ag3": {"Vzz_1e21_V_per_m2": 2.53, "asymmetry": 0.18}, "Zn1": {"Vzz_1e21_V_per_m2": 1.99, "asymmetry": 0.95, "Vzz_axis": "along a", "isotope": "67Zn", "quadrupole_coupling_size_MHz": 5.87, "highest_NQR_line_MHz": 1.56}, "Zn2": {"Vzz_1e21_V_per_m2": 4.2, "asymmetry": 0.53, "Vzz_axis": "towards a neighbouring Ag", "isotope": "67Zn", "quadrupole_coupling_size_MHz": 12.4, "highest_NQR_line_MHz": 3.54}}}, "structure": {"cell": {"a": 4.327, "b": 6.602, "c": 12.288}, "sites": [["Ag", "2a", 0, 0, 0], ["Ag", "4i", 0, 0, 0.3099], ["Ag", "4j", 0.5, 0, 0.1576], ["Zn", "4h", 0, 0.2047, 0.5], ["Zn", "8l", 0, 0.289, 0.1441]], "relaxed_in": "r²SCAN", "starting_structure": "a calculated one from the Alexandria database"}, "ground_state": {"method": "r²SCAN", "program": "dft", "energy_above_hull_meV_per_atom": 49, "magnetic_order": "none"}, "notes_on_the_results": {"notes": ["At Ag1, Ag2 and Ag3, a coarser mesh of k-points may change the gradient by up to a quarter, or by 0.04 × 10²¹ V/m² where it is small.", "Where the asymmetry is near 1, Vzz's sign and axis say little.", "The remaining notes are on the crystal's structure and ground state.", "The crystal's relaxation began in space group C2/m with 11 atoms in the primitive cell, and ended within 0.03 Å of the higher symmetry of space group Immm."]}, "run_times": {"this_property": ["r²SCAN single point with electric field gradients, 2 runs (11 atoms): 9 s (480 k-points) and 27 s (1,080 k-points) on 16 vCPUs (AMD EPYC)."]}}